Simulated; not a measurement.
{"formula": "RbV5Se8", "space_group": "C2/m", "property": "electric field gradients and quadrupole couplings", "method": {"name": "r²SCAN", "program": "dft", "known_error": "In our tests on 74 crystals, none a known magnet or with a U, 83 quadrupole couplings lay typically 10% from the measured ones, but small ones can be far off, and in four salts with nearly degenerate d orbitals Fe's Mössbauer splittings were mostly 1.6 to 3 times too large."}, "notes": ["The gradients are for atoms at rest. Vzz is the tensor's principal value of largest size. A coupling is the size of eQVzz/h, for the isotope's tabulated quadrupole moment Q (Stone, IAEA, INDC(NDS)-0833, 2021). A site's number counts its element's sites in the structure's order.", "The gradients are those of the magnetic state, whose order, uneven filling of the orbitals or slight distortion can give a site a gradient or an asymmetry that the structure's symmetry forbids. Where it makes a site's atoms differ, the largest is given. An NQR line leaves out the hyperfine field of that order, which would split it.", "The remaining notes are on the crystal's structure and ground state.", "r²SCAN can give a metal moments that are too large, or that the real one lacks, and can choose the wrong order.", "r²SCAN's large moments on V made several metals' volumes over 5% too large in our tests."], "caution": "Some of these results are doubtful; see the notes after them.", "structure": {"cell": {"a": 18.589, "b": 3.678, "c": 9.174, "beta": 103.58}, "sites": [["Rb", "2a", 0, 0, 0], ["V", "2d", 0, 0.5, 0.5], ["V", "4i", 0.1517, 0, 0.493], ["V", "4i", 0.206, 0, 0.8373], ["Se", "4i", 0.071, 0, 0.6689], ["Se", "4i", 0.261, 0, 0.3477], ["Se", "4i", 0.3338, 0, 0.0087], ["Se", "4i", 0.4114, 0, 0.6731]], "relaxed_in": "r²SCAN", "starting_structure": "a calculated one from the Materials Project"}, "values": {"sites": {"Rb": {"Vzz_1e21_V_per_m2": 4.92, "asymmetry": 0.32, "isotope": "87Rb", "quadrupole_coupling_size_MHz": 15.9, "highest_NQR_line_MHz": 8.08}, "V1": {"Vzz_1e21_V_per_m2": -2.23, "asymmetry": 0.22, "Vzz_axis": "at 75° to its shortest bond (to Se)", "isotope": "51V", "quadrupole_coupling_size_MHz": 2.8, "highest_NQR_line_MHz": 0.597}, "V2": {"Vzz_1e21_V_per_m2": 3.17, "asymmetry": 0.92, "Vzz_axis": "towards a neighbouring Se", "isotope": "51V", "quadrupole_coupling_size_MHz": 3.98, "highest_NQR_line_MHz": 0.776}, "V3": {"Vzz_1e21_V_per_m2": 3.96, "asymmetry": 0.72, "Vzz_axis": "at 55° to its shortest bond (to Se)", "isotope": "51V", "quadrupole_coupling_size_MHz": 4.98, "highest_NQR_line_MHz": 1.01}, "Se1": {"Vzz_1e21_V_per_m2": -6.34, "asymmetry": 0.2}, "Se2": {"Vzz_1e21_V_per_m2": -3.75, "asymmetry": 0.56}, "Se3": {"Vzz_1e21_V_per_m2": -5.37, "asymmetry": 0.71}, "Se4": {"Vzz_1e21_V_per_m2": 9.04, "asymmetry": 0.87}}}, "ground_state": {"method": "r²SCAN", "program": "dft", "energy_above_hull_meV_per_atom": 0, "magnetic_order": "ferromagnetic"}, "notes_on_the_results": {"notes": ["By Löwdin's projections, V1's d orbitals hold 3.73 electrons, and dxy + dx²−y² − (dxz + dyz)/2 − dz² is −0.13, with z along the axis of Vzz; V2's d orbitals hold 3.72 electrons, and dxy + dx²−y² − (dxz + dyz)/2 − dz² is +0.21, with z along the axis of Vzz; V3's d orbitals hold 3.69 electrons, and dxy + dx²−y² − (dxz + dyz)/2 − dz² is +0.30, with z along the axis of Vzz. These counts move charge from anions to cations, so they compare only between sites with like neighbours, and to about 0.03 electron. A positive imbalance makes Vzz more positive, but uneven p orbitals, which aren't counted, often outweigh it.", "At Rb, Se1, Se2, Se3 and Se4, a coarser mesh of k-points may change the gradient by up to a quarter, or by 0.04 × 10²¹ V/m² where it is small.", "Where the asymmetry is near 1, Vzz's sign and axis say little.", "The remaining notes are on the crystal's structure and ground state.", "The ground state's bands, in r²SCAN, touch or overlap only slightly, and that functional can close a real gap."]}, "run_times": {"this_property": ["r²SCAN single point with electric field gradients, 2 runs (14 atoms, spin-polarised): 88 s (360 k-points) and 2.6 min (648 k-points) on 16 vCPUs (AMD EPYC).", "r²SCAN single point (14 atoms, 480 k-points, spin-polarised): 1.9 min on 16 vCPUs (AMD EPYC).", "Together these used 95 vCPU-minutes."]}}